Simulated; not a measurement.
{"property": "how strain changes a point defect's energies", "host": "rock-salt ZrN", "formula": "ZrN", "defect": "Ir on a site of Zr", "symbol": "Ir_Zr", "method": "Plane-wave PAW DFT, in a supercell of 128 sites with 6×6×6 k-points, Methfessel–Paxton smearing of 0.2 eV and the defect's own symmetry, at 0 K and without vibrations, dispersion or spin–orbit coupling. It started on that site and was rattled and relaxed, and no other site was searched. PBEsol relaxed the atoms to 0.005 eV/Å without strain, and to 0.01 at each strain of the series. r²SCAN and RPBE each moved the atoms again, without strain. Each method has its own lattice and elastic constants, and its cutoff's middle is 510 eV in PBEsol, 570 eV in r²SCAN and 510 eV in RPBE. Each relaxed cell was searched for lower electronic states of that symmetry. A strained one starts from the unstrained structure and magnetic order, so another form may come lower under strain. Dipoles come from the stress less the perfect supercell's, averaged over the defect's own symmetry.", "known_error": "On about 4×4×4 k-points the main method (PBEsol, or RPBE in Fe, Co and Ni) missed 63 measured volumes of solutes and vacancies in elemental metals by just over 25% of their mean size on average, with every clear sign right, which narrowly fails a mark that was set beforehand. It was worst in iron and for both vacancies that were checked, whose contractions came out about twice the measured ones. No compound was checked. The series' departures from straight lines depend on the k-mesh, and are unsure.", "definitions": "Strain and stress are positive in tension. The conventional cell's a lies along x and its b in the plane of x and y, and tensors are listed as xx, yy, zz, yz, xz and xy. The elastic dipole is minus the formation energy's slope in the strain, with the atoms' chemical potentials fixed. The relaxation volume is that energy's slope in the pressure, where 1 Å³ is 6.24 meV/GPa. It's the crystal's change of volume at a fixed number of sites. An atom's listed neighbours are only its nearest, and may leave out bonds that are over about a tenth longer. Under biaxial strain the crystal is a film on the named plane with a free face, and under uniaxial stress a bar along the named direction with free sides, both by linear elasticity.", "notes": ["At a biaxial strain of -2% in PBEsol, the defect may have changed its form, as an atom moved 0.38 Å and its energy is 173 meV lower than the stresses account for.", "At a biaxial strain of +2% in PBEsol, the defect may have changed its form, as its spin moved and its energy is 18 meV lower than the stresses account for.", "At a biaxial strain of +2% in PBEsol, the search took the defect to another electronic state, 0.03 eV lower.", "At some strains the program doubted the state or energy of the defect (changed_orbitals)."], "host_crystal": {"space_group": "Fm-3m", "a_b_c_Å": {"PBEsol": [4.552, 4.552, 4.552], "r²SCAN": [4.586, 4.586, 4.586], "RPBE": [4.619, 4.619, 4.619]}, "volume_per_atom_Å3": {"PBEsol": 11.79, "r²SCAN": 12.06, "RPBE": 12.32}, "bulk_modulus_GPa": {"PBEsol": 269, "r²SCAN": 262, "RPBE": 237}, "elastic_constants_in_PBEsol_GPa": {"C11": 582, "C12": 112, "C44": 124}}, "structure_in_PBEsol": {"point_group_within_0.04_Å": "m-3m", "in_words": "One Ir has 6 N at 2.22 Å, and lies on a site of Zr, which in the perfect crystal has 6 neighbours at a mean 2.28 Å.", "nearest_atoms_Å": ["Ir 0.00 0.00 0.00", "N 2.22 0.00 0.00", "N 0.00 0.00 -2.22", "N 0.00 0.00 2.22", "N 0.00 -2.22 0.00", "N 0.00 2.22 0.00", "N -2.22 0.00 0.00"]}, "Bader_charges_and_volumes_in_PBEsol": "Ir +0.76 e and 14.5 Å³; the perfect host's N -1.87 e and 12.0 Å³; the perfect host's Zr +1.87 e and 11.6 Å³", "elastic_dipole_eV": {"PBEsol": [-5.1, -5.1, -5.1, 0.0, 0.0, 0.0], "r²SCAN": [-4.8, -4.8, -4.8, 0.0, 0.0, 0.0], "RPBE": [-3.6, -3.6, -3.6, 0.0, 0.0, 0.0]}, "relaxation_volume_Å3": {"PBEsol": -3.0, "r²SCAN": -2.9, "RPBE": -2.4}, "slopes_of_the_formation_energy": {"meV_per_%_of_biaxial_strain": {"(0 0 1)": {"PBEsol": 82, "r²SCAN": 75, "RPBE": 56}}, "meV_per_%_of_strain_under_uniaxial_stress": {"[1 0 0]": {"PBEsol": 34, "r²SCAN": 31, "RPBE": 23}}}, "agreement_of_the_methods": "Each of the defect's volumes and slopes has 3 methods. Of the 3 that aren't close to zero, they agree on every sign, and their range is a median 32% of the largest size.", "series_in_PBEsol": {"hydrostatic_pressure": {"volume_change_%": [-1.5, 0.0, 1.5], "pressure_GPa": [4.17, 0.0, -3.89], "defect": {"change_in_formation_energy_meV": [-79, 0, 73], "mean_distance_from_Ir_to_its_6_nearest_N_Å": [2.21, 2.223, 2.235]}}, "biaxial_strain_on_(0 0 1)": {"strain_%": [-2.0, -1.0, 0.0, 1.0, 2.0], "stress_GPa": [-14.84, -6.95, 0.0, 6.1, 11.43], "volume_change_per_unit_strain": 1.61, "defect": {"change_in_formation_energy_meV": [-511, -97, 0, 66, 54], "mean_distance_from_Ir_to_its_6_nearest_N_Å": [2.324, 2.212, 2.223, 2.241, 2.324]}}, "uniaxial_stress_along_[1 0 0]": {"strain_%": [-1.0, 0.0, 1.0], "stress_GPa": [-5.77, 0.0, 5.15], "volume_change_per_unit_strain": 0.68, "defect": {"change_in_formation_energy_meV": [-43, 0, 24], "mean_distance_from_Ir_to_its_6_nearest_N_Å": [2.219, 2.223, 2.232]}}}, "run_times": ["PBEsol relaxation, in the DFT code (128 atoms): 88 s on 32 vCPUs (Intel Xeon).", "PBEsol relaxation and search for lower states of the perfect supercell, in the DFT code (128 atoms): 114 s on 32 vCPUs (Intel Xeon).", "PBEsol relaxation and search for lower states, in the DFT code, 2 runs (128 atoms): 248 to 387 s each on 32 vCPUs (AMD EPYC).", "PBEsol relaxations and searches for lower states under strain of the perfect supercell, in the DFT code, 3 runs (128 atoms): 236 to 870 s each on 32 vCPUs (AMD EPYC, Intel Xeon).", "PBEsol relaxations and searches for lower states under strain, in the DFT code, 3 runs (128 atoms): 515 to 3,362 s each on 32 vCPUs (AMD EPYC, Intel Xeon).", "r²SCAN relaxation and search for lower states of the perfect supercell, in the DFT code (128 atoms): 167 s on 32 vCPUs (Intel Xeon).", "r²SCAN relaxation and search for lower states, in the DFT code (128 atoms): 656 s on 32 vCPUs (Intel Xeon).", "RPBE relaxation and search for lower states of the perfect supercell, in the DFT code (128 atoms): 165 s on 32 vCPUs (Intel Xeon).", "RPBE relaxation and search for lower states, in the DFT code (128 atoms): 189 s on 32 vCPUs (AMD EPYC)."]}